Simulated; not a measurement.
{"series": "B adatoms on faces of Pt", "what_changes": "the face", "about": "These values are gathered from the members' own records, and the series may have further members that aren't given here. A pair of members is compared in the methods that have both. The methods disagree on it if two put it in opposite orders, each by more than any stated margin, and it's otherwise too close to tell if one is within that margin. Signs are counted likewise. A percentage is null where the mean size is within the margin. Agreement between methods doesn't show that they're right.", "quantities": [{"quantity": "barrier for hopping, in the easiest direction, in eV", "methods_and_checks": ["Plane-wave PAW in the DFT code. Sites and paths were searched on a learned potential that was corrected to each member's first method, and were converged in every semilocal one, while any hybrid's values are single points. A barrier for hopping is the highest saddle on the lowest route that was found from the adatom's lowest site to a copy of it, less that site's energy. On flat faces, mostly of metals, r²SCAN+rVV10's barriers have a median error of 26% against 87 measurements, which misses our mark of 20%."], "members": [{"member": "Pt(100)", "note": "Its own record lists a doubt.", "r²SCAN+rVV10": 1.414, "PBEsol": 1.573, "RPBE": 1.205}, {"member": "Pt(111)", "note": "Its own record lists a doubt.", "r²SCAN+rVV10": 0.533, "PBEsol": 0.52, "RPBE": 0.495}], "agreement": {"margin": 0.02, "all methods": {"on_each_member's_sign": {"agree": 2, "disagree": 0}, "on_each_pair's_order": {"agree": 1, "disagree": 0}}, "PBEsol against r²SCAN+rVV10": {"on_each_member's_sign": {"agree": 2, "disagree": 0}, "on_each_pair's_order": {"agree": 1, "disagree": 0}, "mean_difference": 0.073, "mean_absolute_difference_as_percent_of_the_mean_size": 8.8, "mean_absolute_difference_in_changes_between_members_as_percent_of_their_mean_size": 19.5}, "RPBE against r²SCAN+rVV10": {"on_each_member's_sign": {"agree": 2, "disagree": 0}, "on_each_pair's_order": {"agree": 1, "disagree": 0}, "mean_difference": -0.123, "mean_absolute_difference_as_percent_of_the_mean_size": 12.7, "mean_absolute_difference_in_changes_between_members_as_percent_of_their_mean_size": 19.4}}}, {"quantity": "adsorption energy, in eV", "methods_and_checks": ["Plane-wave PAW in the DFT code. Sites and paths were searched on a learned potential that was corrected to each member's first method, and were converged in every semilocal one, while any hybrid's values are single points. An adsorption energy is from the clean slab and the free atom, and is negative where the atom binds. Against 26 measured adsorption energies of metal atoms, nearly all on metals, r²SCAN+rVV10's median error is 26% (0.53 eV; always guessing the measured median gives 15%), and it binds too strongly in 21. That misses our mark of 10%."], "members": [{"member": "Pt(100)", "note": "Its own record lists a doubt.", "r²SCAN+rVV10": -8.224, "PBEsol": -8.529, "RPBE": -7.577}, {"member": "Pt(111)", "note": "Its own record lists a doubt.", "r²SCAN+rVV10": -6.884, "PBEsol": -7.102, "RPBE": -6.339}], "agreement": {"margin": 0.02, "all methods": {"on_each_member's_sign": {"agree": 2, "disagree": 0}, "on_each_pair's_order": {"agree": 1, "disagree": 0}}, "PBEsol against r²SCAN+rVV10": {"on_each_member's_sign": {"agree": 2, "disagree": 0}, "on_each_pair's_order": {"agree": 1, "disagree": 0}, "mean_difference": -0.261, "mean_absolute_difference_as_percent_of_the_mean_size": 3.5, "mean_absolute_difference_in_changes_between_members_as_percent_of_their_mean_size": 6.5}, "RPBE against r²SCAN+rVV10": {"on_each_member's_sign": {"agree": 2, "disagree": 0}, "on_each_pair's_order": {"agree": 1, "disagree": 0}, "mean_difference": 0.596, "mean_absolute_difference_as_percent_of_the_mean_size": 7.9, "mean_absolute_difference_in_changes_between_members_as_percent_of_their_mean_size": 7.6}}}]}